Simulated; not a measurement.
{"formula": "BaAgIn2Ge", "space_group": "Imm2", "property": "relaxed structure and formation energy", "method": {"name": "r²SCAN", "program": "dft", "known_error": "On alloys and other crystals with few anions or none in our tests, it missed measured formation enthalpies by 0.05 eV per atom and volumes by 1.5% on average. Its competing phases and elements may have used any of our builds. Put on one zero, their energies agreed within 0.13 meV per atom in nine of ten, but about one magnetic run in fifty ended in another state."}, "notes": ["A learned potential took the relaxation's first steps, and DFT finished it. No distortion of lower symmetry was looked for, except any that an order of spins or orbitals brings, so the crystal may be unstable against one.", "The hull is built from a list of measured and predicted phases of these elements, in the same method. Most of those were relaxed by a learned potential and then loosely by DFT, which in a few left the potential's cell as it was.", "In our tests the cohesive energies of 22 transition metals missed by 0.4 eV per atom on average, and a compound carries its elements' errors in proportion.", "The states at the Fermi level are averaged over about 0.1 eV.", "A label such as In1 counts that element's sites, in the structure's order.", "The formation energy is relative to bcc Ba, fcc Ag, tetragonal In and diamond Ge."], "values": {"formation_energy_eV_per_atom": -0.427, "energy_above_hull_meV_per_atom": 38, "cohesive_energy_eV_per_atom": 3.14, "band_gap_eV": 0.0, "states_at_fermi_level_per_eV_per_atom": 0.26, "unenhanced_sommerfeld_coefficient_mJ_per_K2_per_mol_of_atoms": 0.61, "density_g_per_cm3": 6.91, "volume_Å3_per_atom": 26.32, "magnetic_order": "none", "dimensions_of_bonding": 3, "is_polar": true, "nearest_neighbours_Å": {"In–Ge": 2.74, "Ag–Ge": 2.85, "Ba–Ge": 3.56}, "neighbours": {"Ba": "4 Ge at 3.56 Å, 4 Ag (2 at 3.61 and 2 at 3.98 Å) and 8 In (4 at 3.63, 2 at 3.76 and 2 at 3.84 Å)", "Ag": "2 Ge at 2.85 Å, 6 In (2 at 2.85 and 4 at 3.33 Å) and 4 Ba (2 at 3.61 and 2 at 3.98 Å)", "In1": "1 Ge at 2.74 Å, 2 Ag at 2.85 Å, 2 In at 2.90 Å and 4 Ba at 3.63 Å", "In2": "2 Ge at 2.79 Å, 2 In at 2.90 Å, 4 Ag at 3.33 Å and 4 Ba (2 at 3.76 and 2 at 3.84 Å)", "Ge": "3 In (1 at 2.74 and 2 at 2.79 Å), 2 Ag at 2.85 Å and 4 Ba at 3.56 Å"}, "lowest_mixture_of_other_formulas": [{"formula": "BaIn4", "space_group": "I4/mmm", "share_of_atoms": 0.467, "formation_energy_eV_per_atom": -0.513, "structure_is_from": "the Materials Project"}, {"formula": "BaGe2", "space_group": "Pnma", "share_of_atoms": 0.24, "formation_energy_eV_per_atom": -0.631, "structure_is_from": "the Materials Project"}, {"formula": "Ag7In", "space_group": "Fm-3m", "share_of_atoms": 0.213, "formation_energy_eV_per_atom": -0.032, "structure_is_from": "Alexandria"}, {"formula": "Ba2AgGe3", "space_group": "Fddd", "share_of_atoms": 0.08, "formation_energy_eV_per_atom": -0.621, "structure_is_by_analogy": true}], "energy_above_that_mixture_meV_per_atom": 20}, "structure": {"cell": {"a": 4.582, "b": 4.824, "c": 11.91}, "sites": [["Ba", "2a", 0, 0, 0], ["Ag", "2b", 0, 0.5, 0.2656], ["In", "2a", 0, 0, 0.6227], ["In", "2b", 0, 0.5, 0.7583], ["Ge", "2a", 0, 0, 0.3924]], "relaxed_in": "r²SCAN", "before_relaxation": {"source": "a calculated one from the Alexandria database", "space_group": "Imm2", "cell": {"a": 4.63, "b": 4.856, "c": 12.04}, "sites": [["Ba", "2a", 0, 0, 0], ["Ag", "2b", 0, 0.5, 0.267], ["In", "2a", 0, 0, 0.6218], ["In", "2b", 0, 0.5, 0.758], ["Ge", "2a", 0, 0, 0.3921]]}}, "notes_on_the_results": {"notes": ["The crystal lies 38 meV per atom above another structure of this formula, one built by analogy with a form of BaAgIn₂Sn, in space group I4mm. That structure has a formation energy of −0.465 eV per atom and 26.2 Å³ per atom, and is listed with 5 atoms in its primitive cell. On its own mesh of k-points, that structure's gap is zero in r²SCAN.", "No moments survive from a start with parallel spins."]}, "run_times": {"relaxation_and_ground_state": ["The learned potential PET-MAD, first guess at the structure, which DFT may not use (5 atoms): 11 s on 4 vCPUs (AMD EPYC).", "r²SCAN single point, 4 runs (5 atoms): from 14 s (75 k-points, spin-polarised) to 38 s (864 k-points) on 4 vCPUs (Intel Xeon), summing to 95 s.", "r²SCAN relaxation (5 atoms, 288 k-points, 5 steps): 42 s on 4 vCPUs (Intel Xeon).", "r²SCAN single point with band energies (5 atoms, 320 k-points, bands at 258 k-points): 66 s on 4 vCPUs (Intel Xeon).", "Together these used 14 vCPU-minutes."]}}